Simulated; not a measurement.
{"formula": "C13H11NOS", "space_group": "P2_1", "property": "relaxed structure and formation energy", "method": {"name": "r²SCAN+rVV10", "program": "dft", "known_error": "On molecular and organic crystals with hydrogen in our tests, none with a Hubbard U, it put 14 formation energies 0.1 eV per atom below their measured enthalpies, and made volumes 5% too small, on average. Its competing phases and elements may have used any of our builds. Put on one zero, their energies agreed within 0.13 meV per atom in nine of ten, but about one magnetic run in fifty ended in another state."}, "notes": ["The hull is built from a list of measured and predicted phases of these elements, in the same method. Most of those were relaxed by a learned potential and then loosely by DFT, which in a few left the potential's cell as it was.", "The formation energy leaves out zero-point energy, which matters with so much hydrogen, and in our tests those of compounds rich in N–H bonds lay 0.06 to 0.19 eV per atom below their measured enthalpies.", "The cohesive energy is relative to free atoms, and not to free molecules.", "An organic compound can lie far above the hull and still keep, since its bonds change only over high barriers.", "The groups are judged by their atoms' distances, and leave out bonds to metals.", "A label such as C1 counts that element's sites, in the structure's order.", "The formation energy is relative to graphite, H₂ molecules, O₂ molecules, N₂ molecules and orthorhombic S₈.", "Our list of phases has no other structure of this formula, so none was compared.", "In a crystal of molecules, the gap in r²SCAN+rVV10 was typically 35 to 45% narrower than by G₀W₀ in our tests."], "values": {"formation_energy_eV_per_atom": -0.084, "energy_above_hull_meV_per_atom": 172, "cohesive_energy_eV_per_atom": 5.14, "band_gap_eV": 3.64, "gap_is_direct": false, "least_direct_gap_eV": 3.65, "density_g_per_cm3": 1.48, "volume_Å3_per_atom": 9.54, "magnetic_order": "none", "covalent_groups_of_non_metals_per_formula_unit": {"C13H11NOS": 1}, "dimensions_of_bonding": 0, "is_polar": true, "nearest_neighbours_Å": {"H–N": 1.02, "C–H": 1.08, "C–O": 1.23, "C–C": 1.37, "C–S": 1.71}, "neighbours": {"C1": "3 C (1 at 1.38, 1 at 1.40 and 1 at 1.50 Å)", "C2, C4, C6, C8, C10 and C13": "1 H at 1.08 to 1.09 Å and 2 C at 1.37 to 1.42 Å (C–C–C 112 to 121°)", "C3": "1 H at 1.10 Å and 3 C (1 at 1.50, 1 at 1.53 and 1 at 1.54 Å)", "C5": "2 H at 1.10 Å (107° apart) and 2 C at 1.50 and 1.54 Å (C–C–C 115°)", "C7": "2 C at 1.38 and 1.40 Å and 1 N at 1.40 Å", "C9": "1 O at 1.23 Å, 1 N at 1.36 Å (O–C–N 125°) and 1 C at 1.53 Å", "C11": "2 C at 1.38 and 1.50 Å (127° apart) and 1 S at 1.73 Å", "C12": "1 H at 1.08 Å, 1 C at 1.37 Å and 1 S at 1.71 Å (C–C–S 112°)", "H1, H2, H3, H4, H5, H6, H7, H8, H9 and H10": "1 C at 1.08 to 1.10 Å", "H11": "1 N at 1.02 Å, facing 1 O at 1.84 Å (N–H···O 151°)", "O": "1 C at 1.23 Å", "N": "1 H at 1.02 Å and 2 C at 1.36 and 1.40 Å (C–N–C 112°)", "S": "2 C at 1.71 and 1.73 Å (93° apart)"}, "lowest_mixture_of_other_formulas": [{"formula": "C", "share_of_atoms": 0.435}, {"formula": "CH4", "space_group": "I-43m", "share_of_atoms": 0.232, "formation_energy_eV_per_atom": -0.258, "structure_is_from": "the Materials Project"}, {"formula": "(NH4)2S", "space_group": "Fm-3m", "share_of_atoms": 0.153, "formation_energy_eV_per_atom": -0.377, "structure_is_from": "OQMD"}, {"formula": "H2O", "space_group": "R-3", "share_of_atoms": 0.111, "formation_energy_eV_per_atom": -1.067, "structure_is_from": "the Materials Project"}, {"formula": "(NH4)2S5", "space_group": "P2_1/c", "share_of_atoms": 0.069, "formation_energy_eV_per_atom": -0.3, "structure_is_from": "the Materials Project"}], "energy_above_that_mixture_meV_per_atom": 172}, "structure": {"cell": {"a": 5.668, "b": 8.423, "c": 10.851, "beta": 96.18}, "sites": [["C", "2a", 0.0076, 0, 0.163], ["C", "2a", 0.0555, 0.7734, 0.7031], ["C", "2a", 0.0941, 0.8687, 0.0861], ["C", "2a", 0.1305, 0.2689, 0.2224], ["C", "2a", 0.1484, 0.7095, 0.153], ["C", "2a", 0.1776, 0.5072, 0.7644], ["C", "2a", 0.1576, 0.1307, 0.1563], ["C", "2a", 0.2082, 0.6452, 0.6966], ["C", "2a", 0.3123, 0.9428, 0.0372], ["C", "2a", 0.3275, 0.1655, 0.602], ["C", "2a", 0.3322, 0.718, 0.2628], ["C", "2a", 0.4263, 0.2845, 0.5389], ["C", "2a", 0.4655, 0.1274, 0.7153], ["H", "2a", 0.0339, 0.345, 0.9949], ["H", "2a", -0.0197, 0.6634, 0.1798], ["H", "2a", 0.0799, 0.8786, 0.6484], ["H", "2a", 0.1595, 0.1111, 0.5688], ["H", "2a", 0.2105, 0.625, 0.0869], ["H", "2a", 0.2508, 0.3681, 0.2173], ["H", "2a", 0.295, 0.4067, 0.7586], ["H", "2a", 0.3512, 0.6515, 0.638], ["H", "2a", 0.3587, 0.3389, 0.4522], ["H", "2a", 0.4188, 0.0376, 0.7801], ["H", "2a", 0.457, 0.1746, 0.0578], ["O", "2a", 0.4486, 0.8785, 0.9718], ["N", "2a", 0.33, 0.0951, 0.078], ["S", "2a", 0.3135, 0.85, 0.3836]], "relaxed_in": "r²SCAN+rVV10", "before_relaxation": {"source": "a measured one from the Crystallography Open Database", "space_group": "P2_1", "cell": {"a": 5.85, "b": 8.493, "c": 10.957, "beta": 95.88}, "sites": [["C", "2a", 0.0208, 0, 0.1636], ["C", "2a", 0.0427, 0.7717, 0.7061], ["C", "2a", 0.1065, 0.8696, 0.0877], ["C", "2a", 0.1393, 0.2666, 0.2214], ["C", "2a", 0.1574, 0.7117, 0.1546], ["C", "2a", 0.1594, 0.5088, 0.7647], ["C", "2a", 0.1662, 0.1293, 0.1571], ["C", "2a", 0.19, 0.6456, 0.6995], ["C", "2a", 0.3197, 0.9419, 0.0396], ["C", "2a", 0.3324, 0.1651, 0.6041], ["C", "2a", 0.3381, 0.7179, 0.2621], ["C", "2a", 0.4317, 0.2785, 0.5415], ["C", "2a", 0.4612, 0.1255, 0.7184], ["H", "2a", 0.0107, 0.3503, 0.9837], ["H", "2a", 0.0131, 0.6723, 0.1835], ["H", "2a", 0.066, 0.8641, 0.6601], ["H", "2a", 0.191, 0.1162, 0.5753], ["H", "2a", 0.206, 0.6344, 0.0948], ["H", "2a", 0.2402, 0.3535, 0.2165], ["H", "2a", 0.2611, 0.4223, 0.7601], ["H", "2a", 0.3135, 0.6528, 0.6498], ["H", "2a", 0.3691, 0.3167, 0.4637], ["H", "2a", 0.4172, 0.0475, 0.7736], ["H", "2a", 0.4411, 0.159, 0.06], ["O", "2a", 0.4503, 0.878, 0.9755], ["N", "2a", 0.3362, 0.0921, 0.0798], ["S", "2a", 0.3183, 0.8458, 0.3831]]}}, "measured": ["Measured at 173 K: a = 5.850 Å, b = 8.493 Å, c = 10.957 Å and β = 95.88° (Cheng et al., Organic letters, 2009; COD 1504073). The relaxed volume is 4.9% smaller. In the measured cell, the relaxed fractional coordinates put every atom but H within 0.12 Å of its measured place, and every H within 0.27 Å. A measured place of H is often rough, above all where it was found with X-rays, which hardly see H and put it too near the atom that it is bonded to."], "notes_on_the_results": {"notes": ["DFT reaches this structure both by itself and after a learned potential has taken the relaxation's first steps. No distortion of lower symmetry was looked for, except any that an order of spins or orbitals brings, so the crystal may be unstable against one.", "The strongest bonds, judged by their lengths, form separate C₁₃H₁₁ONS groups, and the shortest contact between those is H–O at 1.84 Å. Between atoms other than H it is O–N at 2.78 Å.", "No moments survive from a start with parallel spins.", "The band gap is indirect, from a point near k = (0.28, 0, 0) to the zone-boundary point k = (0.5, 0, −0.5). The least direct gap lies at the zone-boundary point k = (0.5, 0, 0). Here k is in the reciprocal axes of the conventional cell."]}, "run_times": {"relaxation_and_ground_state": ["The learned potential PET-MAD, first guess at the structure, which DFT may not use (54 atoms): 42 s on 4 vCPUs (AMD EPYC).", "r²SCAN+rVV10 single point, 2 runs (54 atoms, spin-polarised): 24 s (24 k-points) and 36 s (16 k-points) on 16 vCPUs (Intel Xeon).", "r²SCAN+rVV10 relaxation, 5 runs (54 atoms): from 13 s (12 k-points, 6 steps) to 42 s (90 k-points, 2 steps) on 16 vCPUs (Intel Xeon), summing to 2.3 min.", "r²SCAN+rVV10 single point with band energies, 2 runs (54 atoms, 24 k-points): 47 s (bands at 76 k-points) and 66 s (bands at 40 k-points) on 16 vCPUs.", "Together these used 86 vCPU-minutes."]}}